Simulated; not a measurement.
{"material": "amorphous Zr₀.₇P₀.₃O₁.₃₁N₀.₅₆ on monolayer WSe₂", "family": "amorphous insulators on monolayer channels", "design": {"channel": "WSe2", "host": "Zr", "guest": "P", "share": 0.3, "nitrogen": 0.3}, "what": "one periodic stack of amorphous Zr₀.₇P₀.₃O₁.₃₁N₀.₅₆ and monolayer WSe₂, with two interfaces", "formula": "W12Zr30H8N25O59P13Se24", "method": "A stack is periodic, with one perfect trigonal prismatic sheet of 12 formula units between the two faces of a film of the insulator. The film was melted and quenched alone by the learned potential PET-MAD, with every mass set to 25 u, and four hydrogens on each face, which extra anions balance (two H₂O in an oxide). Restraints kept it within 21 Å, the anions apart, and each hydrogen on an anion near its face. That potential, with D3's dispersion, laid the sheet on the film and set the stack's height. Then r²SCAN+rVV10 relaxed its atoms for up to about eight steps at Γ, and r²SCAN at one other k-point lined up the sheet and the film's middle by the potentials at their atoms. The insulator's edges are medians over 6 cells of the glass alone, which PET-MAD quenched and r²SCAN relaxed. They are from PBE0 with 1/ε∞ of exact exchange, in one snapshot of PET-MAD's zero-point and 300 K vibrations. The sheet is cut from the 2H crystal, as r²SCAN+rVV10 relaxes that. Its edges are the free sheet's in HSE06, each moved as spin–orbit coupling moves r²SCAN's. The code is our DFT code, but for the crystal, the spin–orbit shifts and the glass's ε∞, which are VASP's.", "check_against_measurements": {"summary": "This method failed its check, against 20 barriers for holes by photoemission on MoS₂ and WS₂ of one or more layers. A change of insulator was 1.31 eV off (root mean square), where 0.5 was allowed and predicting no change gives 1.28. The values were 1.0 eV off, and the worst, one each of TiO₂ and ZnO, 2.5 eV. Three changes of channel on silica were 0.95 eV off, against 0.57. Six conduction edges by internal photoemission were from 0.4 eV too low to 1.4 eV too high. These figures are from before hydrogen was tethered to the anions in the melt. The channel's gap, which the barrier for electrons subtracts, is unchecked, as are the density, the permittivity and the bonds.", "properties": {}}, "caveats": ["The barriers rest on the dipoles of the film's faces, which the potential and the assumed amount of hydrogen set, and the standard errors leave that out. The potential feels no long-range field, and nothing keeps a film unpolarised. So a stack's barriers are for the film's middle, between faces whose own can differ by 2 eV. An insulator that is grown on a sheet may meet it quite differently, and its screening of the sheet's gap isn't included.", "A stack has a gap if r²SCAN gives it over 0.3 eV at its one k-point. The others are averaged in, and the mean is unsound if they are the majority.", "By our own rule, a cell is partly crystallised if its cations' strongest Bragg peak is over half a perfect crystal's. Glassy ones have 0.15 to 0.4 of it, and some lie between.", "The hybrid's gaps of these glasses can miss those of real films by about 2 eV either way. Silica's is 9.9 eV against a measured 8.9 (Afanas'ev and Stesmans, 2000).", "The quick quench leaves defects in some films, such as molecules of water, or silicon with under four anions."], "this_stack": {"electron_barrier_ev": 1.309, "hole_barrier_ev": 1.409, "r2scan_gap_at_one_k_point_ev": 0.027}, "mean_of_all_stacks": {"electron_barrier_ev": 0.914, "hole_barrier_ev": 1.806, "percent_with_a_gap": 75.0}, "partly_crystallised": false, "strongest_bragg_peak_of_the_cations": 0.265, "closest_pair_across_without_hydrogen": {"atoms": "Se–O", "angstrom": 2.78}, "hydrogens_on_no_anion": 0, "oxygens_with_two_or_more_hydrogens": 0, "quench_ps": 13.8, "structure_from_learned_potential": {"lattice_angstrom": [[11.424, 0.0, 0.0], [-5.712, 9.894, 0.0], [0.0, 0.0, 26.505]], "sites_fractional": [["W", 0.1662, 0.6739, 0.0726], ["Se", 0.8346, 0.3412, 0.0089], ["Se", 0.8328, 0.3403, 0.1351], ["W", 0.3325, 0.0076, 0.072], ["Se", 0.0006, 0.6734, 0.0092], ["Se", 0.9996, 0.6749, 0.1351], ["W", 0.1665, 0.1742, 0.0721], ["Se", 0.8328, 0.8403, 0.0093], ["Se", 0.8348, 0.8409, 0.1342], ["W", 0.3332, 0.5075, 0.0728], ["Se", 0.9998, 0.1741, 0.0094], ["Se", 0.9994, 0.1733, 0.1352], ["W", 0.4994, 0.8416, 0.0727], ["Se", 0.1668, 0.5074, 0.0099], ["Se", 0.1662, 0.5071, 0.1354], ["W", 0.5002, 0.3411, 0.072], ["Se", 0.1668, 0.008, 0.0089], ["Se", 0.1659, 0.0076, 0.1346], ["W", 0.6673, 0.674, 0.0724], ["Se", 0.3337, 0.3419, 0.0095], ["Se", 0.3334, 0.3404, 0.1351], ["W", 0.8334, 0.0074, 0.0721], ["Se", 0.4999, 0.6753, 0.011], ["Se", 0.5014, 0.6756, 0.1355], ["W", 0.6667, 0.1753, 0.0715], ["Se", 0.3329, 0.8402, 0.0096], ["Se", 0.3328, 0.8418, 0.1352], ["W", 0.8337, 0.5072, 0.072], ["Se", 0.4994, 0.1742, 0.009], ["Se", 0.4996, 0.174, 0.1346], ["W", 0.0007, 0.8408, 0.0716], ["Se", 0.6671, 0.5078, 0.0092], ["Se", 0.6671, 0.5073, 0.1349], ["W", 0.9998, 0.3406, 0.0724], ["Se", 0.6661, 0.0069, 0.0095], ["Se", 0.667, 0.0093, 0.1341], ["Zr", 0.6947, 0.7185, 0.8266], ["O", 0.2384, 0.9487, 0.246], ["O", 0.5575, 0.888, 0.7261], ["N", 0.9552, 0.1832, 0.3072], ["O", 0.7894, 0.2662, 0.5506], ["Zr", 0.2501, 0.1456, 0.6791], ["O", 0.0744, 0.1058, 0.6321], ["O", 0.347, 0.2511, 0.3944], ["Zr", 0.1594, 0.3564, 0.5171], ["O", 0.8085, 0.5741, 0.6273], ["Zr", 0.4548, 0.805, 0.7967], ["Zr", 0.4265, 0.9643, 0.4476], ["Zr", 0.7273, 0.4299, 0.5636], ["N", 0.1778, 0.6863, 0.5314], ["P", 0.4789, 0.173, 0.6196], ["Zr", 0.0947, 0.509, 0.7779], ["O", 0.9259, 0.4271, 0.82], ["Zr", 0.3203, 0.1876, 0.5374], ["Zr", 0.6897, 0.0887, 0.68], ["O", 0.9433, 0.2197, 0.4841], ["N", 0.0418, 0.3235, 0.5879], ["Zr", 0.5087, 0.5599, 0.5563], ["N", 0.76, 0.8127, 0.3326], ["Zr", 0.2649, 0.5794, 0.4009], ["O", 0.26, 0.1414, 0.3005], ["O", 0.6334, 0.1621, 0.7341], ["O", 0.2317, 0.9008, 0.4376], ["N", 0.8765, 0.0964, 0.697], ["O", 0.7705, 0.6096, 0.8591], ["Zr", 0.6811, 0.5788, 0.6896], ["N", 0.5275, 0.2752, 0.5729], ["P", 0.4586, 0.255, 0.43], ["Zr", 0.9815, 0.9969, 0.552], ["N", 0.4025, 0.1502, 0.4747], ["Zr", 0.3585, 0.5009, 0.7407], ["O", 0.9054, 0.8882, 0.8125], ["N", 0.894, 0.7475, 0.69], ["O", 0.464, 0.6528, 0.3788], ["O", 0.8191, 0.4487, 0.4056], ["P", 0.1629, 0.9891, 0.2881], ["P", 0.5617, 0.7931, 0.6833], ["N", 0.2567, 0.4186, 0.3488], ["O", 0.5222, 0.4092, 0.4465], ["P", 0.3355, 0.735, 0.5158], ["N", 0.5637, 0.0941, 0.6219], ["O", 0.8227, 0.0845, 0.5807], ["O", 0.9378, 0.5413, 0.5565], ["O", 0.0659, 0.1115, 0.3958], ["O", 0.6811, 0.5591, 0.533], ["O", 0.6853, 0.7755, 0.6956], ["O", 0.2354, 0.3132, 0.6948], ["O", 0.1341, 0.6351, 0.3799], ["O", 0.6942, 0.9065, 0.4299], ["P", 0.0285, 0.5867, 0.5103], ["O", 0.519, 0.3789, 0.3145], ["O", 0.5126, 0.6605, 0.7873], ["O", 0.6153, 0.333, 0.8192], ["O", 0.5643, 0.2416, 0.3979], ["O", 0.7343, 0.4482, 0.7308], ["O", 0.1275, 0.1667, 0.513], ["N", 0.079, 0.7557, 0.6262], ["Zr", 0.748, 0.5696, 0.4513], ["O", 0.0127, 0.6566, 0.7772], ["O", 0.1488, 0.8982, 0.3332], ["P", 0.8247, 0.187, 0.3324], ["N", 0.8361, 0.1908, 0.3939], ["N", 0.8603, 0.9178, 0.4912], ["O", 0.842, 0.2673, 0.641], ["O", 0.2852, 0.6782, 0.766], ["P", 0.7911, 0.6985, 0.3539], ["N", 0.3364, 0.1207, 0.7557], ["O", 0.4922, 0.7907, 0.2848], ["Zr", 0.9844, 0.8064, 0.7578], ["O", 0.7294, 0.9097, 0.2214], ["O", 0.6315, 0.0995, 0.482], ["Zr", 0.2149, 0.8696, 0.5748], ["N", 0.3135, 0.0737, 0.6105], ["Zr", 0.8136, 0.2931, 0.4563], ["O", 0.246, 0.451, 0.454], ["P", 0.3965, 0.602, 0.8988], ["O", 0.0201, 0.4629, 0.4833], ["O", 0.0774, 0.9895, 0.7171], ["N", 0.6607, 0.5681, 0.379], ["N", 0.8901, 0.7489, 0.4027], ["O", 0.0674, 0.4284, 0.7117], ["N", 0.7805, 0.2898, 0.3121], ["O", 0.8341, 0.6214, 0.315], ["O", 0.5988, 0.8824, 0.6369], ["N", 0.3427, 0.3784, 0.5476], ["O", 0.3861, 0.9502, 0.8056], ["N", 0.8961, 0.8339, 0.6024], ["Zr", 0.04, 0.2722, 0.6689], ["N", 0.5417, 0.6178, 0.8893], ["Zr", 0.911, 0.0779, 0.4347], ["Zr", 0.912, 0.9473, 0.6709], ["O", 0.6281, 0.8598, 0.5247], ["O", 0.1363, 0.9622, 0.5381], ["Zr", 0.7176, 0.4115, 0.3415], ["O", 0.2198, 0.4337, 0.7941], ["N", 0.0289, 0.9772, 0.268], ["O", 0.9796, 0.6596, 0.4737], ["O", 0.6321, 0.684, 0.4729], ["O", 0.6614, 0.8923, 0.8324], ["O", 0.5664, 0.5606, 0.6268], ["N", 0.4039, 0.8913, 0.5382], ["Zr", 0.4485, 0.4571, 0.3738], ["O", 0.7337, 0.4004, 0.4898], ["Zr", 0.8103, 0.5086, 0.8052], ["P", 0.9314, 0.7278, 0.6316], ["P", 0.7012, 0.8364, 0.48], ["O", 0.4311, 0.6575, 0.6841], ["O", 0.3892, 0.7148, 0.8696], ["Zr", 0.8543, 0.9711, 0.2814], ["Zr", 0.1453, 0.2208, 0.3354], ["O", 0.7134, 0.0313, 0.3183], ["O", 0.7686, 0.6647, 0.7683], ["P", 0.8828, 0.2434, 0.5865], ["Zr", 0.6124, 0.0244, 0.5514], ["Zr", 0.5503, 0.2768, 0.7415], ["O", 0.4807, 0.9333, 0.3815], ["Zr", 0.0846, 0.7733, 0.3968], ["O", 0.5043, 0.4532, 0.7351], ["O", 0.3744, 0.6403, 0.545], ["P", 0.2807, 0.9811, 0.7817], ["N", 0.3636, 0.7473, 0.4573], ["Zr", 0.5797, 0.8465, 0.3545], ["N", 0.4714, 0.2477, 0.6709], ["H", 0.4353, 0.6956, 0.2787], ["H", 0.2928, 0.916, 0.2619], ["H", 0.4484, 0.2895, 0.3039], ["H", 0.637, 0.871, 0.2341], ["H", 0.5789, 0.2944, 0.8515], ["H", 0.7304, 0.9811, 0.8222], ["H", 0.9495, 0.983, 0.82], ["H", 0.5592, 0.5539, 0.9104]]}, "structure_after_r2scan": {"lattice_angstrom": [[11.424, 0.0, 0.0], [-5.712, 9.894, 0.0], [0.0, 0.0, 26.505]], "sites_fractional": [["W", 0.1885, 0.7267, 0.0778], ["Se", 0.8549, 0.3936, 0.0148], ["Se", 0.8552, 0.3939, 0.1412], ["W", 0.3553, 0.0609, 0.0778], ["Se", 0.0223, 0.7262, 0.0144], ["Se", 0.0225, 0.7282, 0.1409], ["W", 0.1886, 0.2266, 0.0771], ["Se", 0.8553, 0.8938, 0.0142], ["Se", 0.8574, 0.8933, 0.1398], ["W", 0.3542, 0.5598, 0.0768], ["Se", 0.0214, 0.227, 0.0146], ["Se", 0.0224, 0.2267, 0.1408], ["W", 0.522, 0.8942, 0.078], ["Se", 0.1869, 0.5599, 0.0144], ["Se", 0.189, 0.5601, 0.1407], ["W", 0.5221, 0.3939, 0.0778], ["Se", 0.1898, 0.0607, 0.014], ["Se", 0.1882, 0.0608, 0.1405], ["W", 0.689, 0.7268, 0.0775], ["Se", 0.3558, 0.3933, 0.0141], ["Se", 0.3546, 0.3938, 0.1404], ["W", 0.8552, 0.0601, 0.0777], ["Se", 0.5223, 0.7287, 0.0149], ["Se", 0.5206, 0.725, 0.1399], ["W", 0.6889, 0.2269, 0.078], ["Se", 0.3552, 0.8939, 0.0148], ["Se", 0.3552, 0.8938, 0.1409], ["W", 0.8558, 0.5607, 0.0779], ["Se", 0.5226, 0.2273, 0.0149], ["Se", 0.522, 0.2272, 0.1411], ["W", 0.0233, 0.8941, 0.0769], ["Se", 0.6891, 0.5599, 0.0147], ["Se", 0.6888, 0.5608, 0.1411], ["W", 0.0214, 0.3935, 0.0778], ["Se", 0.6885, 0.0604, 0.0148], ["Se", 0.689, 0.0602, 0.1413], ["Zr", 0.7045, 0.716, 0.8258], ["O", 0.2176, 0.9389, 0.2435], ["O", 0.5668, 0.8858, 0.7225], ["N", 0.9137, 0.1593, 0.2984], ["O", 0.7799, 0.2375, 0.5493], ["Zr", 0.2563, 0.1453, 0.6803], ["O", 0.0845, 0.105, 0.6311], ["O", 0.3325, 0.2142, 0.4028], ["Zr", 0.2018, 0.3774, 0.5212], ["O", 0.8195, 0.5683, 0.623], ["Zr", 0.4632, 0.8014, 0.7942], ["Zr", 0.4163, 0.9468, 0.4453], ["Zr", 0.7405, 0.4167, 0.5623], ["N", 0.1767, 0.6907, 0.5279], ["P", 0.4843, 0.162, 0.6213], ["Zr", 0.1014, 0.5043, 0.7742], ["O", 0.9327, 0.4206, 0.8161], ["Zr", 0.3172, 0.1782, 0.5434], ["Zr", 0.6997, 0.0862, 0.6824], ["O", 0.8986, 0.192, 0.4683], ["N", 0.0475, 0.3183, 0.582], ["Zr", 0.5328, 0.5692, 0.556], ["N", 0.7391, 0.8027, 0.3374], ["Zr", 0.2283, 0.5421, 0.4045], ["O", 0.2334, 0.1228, 0.302], ["O", 0.6453, 0.1618, 0.7359], ["O", 0.2221, 0.8896, 0.4341], ["N", 0.8856, 0.0931, 0.6951], ["O", 0.7764, 0.6038, 0.8575], ["Zr", 0.693, 0.5756, 0.6893], ["N", 0.5344, 0.2643, 0.5737], ["P", 0.4454, 0.2221, 0.4363], ["Zr", 0.9789, 0.9906, 0.5464], ["N", 0.3899, 0.1218, 0.4835], ["Zr", 0.3689, 0.5021, 0.7391], ["O", 0.9177, 0.8805, 0.8141], ["N", 0.9039, 0.744, 0.6867], ["O", 0.4257, 0.6253, 0.3796], ["O", 0.7779, 0.4159, 0.3984], ["P", 0.1393, 0.9724, 0.2862], ["P", 0.574, 0.7907, 0.6805], ["N", 0.2228, 0.3883, 0.353], ["O", 0.5199, 0.377, 0.4503], ["P", 0.3302, 0.721, 0.5166], ["N", 0.5656, 0.0807, 0.623], ["O", 0.8382, 0.071, 0.576], ["O", 0.947, 0.5045, 0.5475], ["O", 0.031, 0.0894, 0.3843], ["O", 0.6925, 0.5449, 0.5318], ["O", 0.6977, 0.7752, 0.6943], ["O", 0.2438, 0.3133, 0.6931], ["O", 0.1221, 0.6198, 0.3751], ["O", 0.6577, 0.873, 0.4327], ["P", 0.0403, 0.5716, 0.5032], ["O", 0.4812, 0.3434, 0.3246], ["O", 0.5246, 0.6588, 0.7854], ["O", 0.6204, 0.3353, 0.8188], ["O", 0.5437, 0.1861, 0.4087], ["O", 0.7455, 0.4446, 0.729], ["O", 0.1357, 0.1747, 0.5182], ["N", 0.0821, 0.7435, 0.622], ["Zr", 0.7357, 0.5418, 0.449], ["O", 0.0229, 0.654, 0.7756], ["O", 0.1212, 0.8748, 0.3294], ["P", 0.775, 0.1494, 0.3216], ["N", 0.7807, 0.1471, 0.3827], ["N", 0.8526, 0.906, 0.4846], ["O", 0.8489, 0.2525, 0.6366], ["O", 0.3, 0.669, 0.7608], ["P", 0.7574, 0.6755, 0.3534], ["N", 0.3446, 0.1196, 0.7546], ["O", 0.4637, 0.7489, 0.2827], ["Zr", 0.9933, 0.8033, 0.756], ["O", 0.6922, 0.8646, 0.2212], ["O", 0.6098, 0.0624, 0.4845], ["Zr", 0.2193, 0.8665, 0.5744], ["N", 0.3186, 0.0663, 0.6128], ["Zr", 0.7543, 0.2396, 0.4483], ["O", 0.2867, 0.4293, 0.4509], ["P", 0.4072, 0.611, 0.9006], ["O", 0.0822, 0.4775, 0.4749], ["O", 0.0824, 0.9872, 0.7164], ["N", 0.6285, 0.5496, 0.381], ["N", 0.8709, 0.7171, 0.3974], ["O", 0.0709, 0.4236, 0.7078], ["N", 0.7288, 0.2532, 0.3031], ["O", 0.7863, 0.5995, 0.3094], ["O", 0.6148, 0.8807, 0.6335], ["N", 0.3672, 0.3831, 0.5522], ["O", 0.3892, 0.9413, 0.8011], ["N", 0.904, 0.8309, 0.5987], ["Zr", 0.0476, 0.2696, 0.6647], ["N", 0.5478, 0.6184, 0.8882], ["Zr", 0.8714, 0.0462, 0.4234], ["Zr", 0.9194, 0.9446, 0.6681], ["O", 0.6241, 0.8255, 0.5303], ["O", 0.1396, 0.96, 0.5379], ["Zr", 0.6858, 0.3926, 0.3336], ["O", 0.2259, 0.4282, 0.7904], ["N", 0.0069, 0.9645, 0.2648], ["O", 0.9765, 0.6282, 0.4657], ["O", 0.6256, 0.6606, 0.4745], ["O", 0.6683, 0.8865, 0.8299], ["O", 0.5858, 0.5667, 0.6255], ["N", 0.4068, 0.8697, 0.5434], ["Zr", 0.415, 0.4283, 0.3885], ["O", 0.7362, 0.3806, 0.4883], ["Zr", 0.8209, 0.5066, 0.8037], ["P", 0.9365, 0.7229, 0.6282], ["P", 0.6907, 0.8141, 0.4803], ["O", 0.4439, 0.6561, 0.6802], ["O", 0.3926, 0.7115, 0.8664], ["Zr", 0.8245, 0.9436, 0.2773], ["Zr", 0.109, 0.202, 0.3252], ["O", 0.6717, 0.9951, 0.307], ["O", 0.7789, 0.6615, 0.7665], ["P", 0.8889, 0.2294, 0.5816], ["Zr", 0.6113, 0.9985, 0.5562], ["Zr", 0.5606, 0.2758, 0.742], ["O", 0.4628, 0.9154, 0.3783], ["Zr", 0.0745, 0.7571, 0.3938], ["O", 0.5148, 0.4515, 0.7334], ["O", 0.3516, 0.6086, 0.5413], ["P", 0.2869, 0.9748, 0.7764], ["N", 0.349, 0.7307, 0.4567], ["Zr", 0.5462, 0.8139, 0.3521], ["N", 0.4832, 0.2452, 0.6703], ["H", 0.391, 0.6566, 0.2812], ["H", 0.2662, 0.8979, 0.2579], ["H", 0.4091, 0.2521, 0.3162], ["H", 0.6031, 0.8326, 0.2372], ["H", 0.5769, 0.3395, 0.8491], ["H", 0.7251, 0.9787, 0.8403], ["H", 0.9483, 0.9757, 0.8155], ["H", 0.5651, 0.5575, 0.9117]]}, "definitions": "The barrier for holes is the channel's valence edge less the insulator's, and that for electrons is the insulator's conduction edge less the channel's. By our own rule, the glass's valence edge passes over one filled level for every 20 anions, which in oxides usually puts it 0.2 to 0.7 eV under the highest, and with nitrogen can put it further. Its conduction edge passes over up to as many empty levels that are spread over fewer than ten atoms.", "run_times": ["r²SCAN and HSE06 on the channel in our DFT code, 2 runs (3 to 12 atoms): 24 to 45 s each on 16 vCPUs (AMD EPYC, Intel Xeon).", "melt, quench and vibrations of the glass with PET-MAD, 6 runs (106 atoms): 2,125 to 3,042 s each on 4 vCPUs (AMD EPYC).", "r²SCAN relaxation of the glass in our DFT code, 6 runs (106 atoms): 198 to 1,381 s each on 16 vCPUs (AMD EPYC, Intel Xeon).", "levels of the glass in our DFT code, once with HSE06 and twice with dielectric-dependent PBE0, 6 runs (106 atoms): 187 to 373 s each on 16 vCPUs (AMD EPYC).", "melt and quench of the film with PET-MAD, 16 runs (135 atoms): 894 to 3,313 s each on 4 vCPUs (AMD EPYC, Intel Xeon).", "relaxation of the sheet on the film with PET-MAD and D3, 16 runs (171 atoms): 545 to 846 s each on 4 vCPUs (AMD EPYC).", "r²SCAN+rVV10 relaxation of the stack in our DFT code, 16 runs (171 atoms): 83 to 213 s each on 16 vCPUs (AMD EPYC, Intel Xeon)."]}